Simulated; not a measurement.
{"formula": "Ba2Pd4AgBi3", "space_group": "P-4m2", "property": "Bader charges", "method": {"name": "r²SCAN+rVV10, with Bader's analysis of the density", "program": "our DFT code", "known_error": "In our tests on over 100 crystals, our DFT code's and VASP's mean charges of an element differed by 0.01 e in the median, and by about 0.3 e at most, in perchlorates, where our DFT code's match a calculation with all the electrons."}, "notes": ["Sites are numbered by element in the order of the structure's list, and are given only where an element's atoms differ by 0.05 e or more.", "A Bader charge is not an oxidation state: in a salt it's usually smaller, and in an alloy it also counts how the atoms share the space.", "Our own script averages the atoms' charges, and gives any maximum of the density on a bond between two like atoms of a non-metal or metalloid to those atoms.", "Electrons between the atoms, as in an electride, count as an atom's unless the density has a maximum there.", "The values leave out spin–orbit coupling."], "structure": {"cell": {"a": 4.817, "c": 10.784}, "sites": [["Ba", "2g", 0, 0.5, 0.2506], ["Pd", "1a", 0, 0, 0], ["Pd", "1b", 0.5, 0.5, 0], ["Pd", "2g", 0, 0.5, 0.6214], ["Ag", "1c", 0.5, 0.5, 0.5], ["Bi", "1d", 0, 0, 0.5], ["Bi", "2g", 0, 0.5, 0.8743]], "relaxed_in": "r²SCAN+rVV10", "starting_structure": "a calculated one from the Alexandria database"}, "values": {"mean_charges_e": {"Ba": 1.3, "Pd": -0.58, "Ag": -0.12, "Bi": -0.05}, "charges_of_unlike_sites_e": {"Pd1": -0.53, "Pd2": -0.54, "Pd3": -0.63}, "mean_basin_volumes_Å3": {"Ba": 26.6, "Pd": 23.0, "Ag": 21.7, "Bi": 27.8}}, "ground_state": {"method": "r²SCAN+rVV10", "program": "our DFT code", "energy_above_hull_meV_per_atom": 10, "magnetic_order": "none"}, "run_times": {"this_property": ["Our DFT code, r²SCAN+rVV10 single point with Bader charges (10 atoms, 384 k-points): 54 s on 4 vCPUs (AMD EPYC)."]}}